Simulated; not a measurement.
{"formula": "ZnMn3O7", "space_group": "R-3", "property": "phonon spectrum", "method": {"name": "harmonic phonons by finite displacements in r²SCAN+U", "program": "The DFT code for the forces and phonopy 4.13 for the interpolation, with our own scripts for the force constants and sums", "known_error": "In our tests of r²SCAN on magnetic insulators, mostly with a U, the highest optical frequency at Γ, without any longitudinal shift, was typically 1% from the measured one and at worst 35% (17 crystals), and the entropy, which lacks the spins' part, up to 22% too low (4)."}, "notes": ["The force constants are from frozen waves at 4 distinct wavevectors, on a superlattice that is at least 12 Å across.", "The LO–TO splitting is from Born charges and ε∞ found by perturbation theory with PBEsol+U, on the crystal as relaxed in PBEsol+U, with a U of 3.9 eV on Mn, so the longitudinal modes and the highest frequency are less sure than the rest.", "The optical frequencies at Γ are without the shift of the longitudinal modes.", "The sums over the modes are given whether or not the crystal survives to each temperature, and leave out anharmonicity, thermal expansion and the spins' part.", "An instability between the calculated wavevectors could be missed, as could a weak one to a uniform strain.", "The Debye temperature is that of a Debye spectrum with the same mean frequency, and can lie far from the usual one, which rests on the sound waves.", "The dispersion's lines are in the reciprocal axes of the conventional cell, and run from Γ up to the wave that doubles the primitive cell. A point with * is interpolated, which is least sure for the lowest branches, and can make a real mode imaginary. At ζ = 0 the longitudinal modes have their shift for that direction.", "Wavevectors q are in the reciprocal axes of the conventional cell.", "The remaining notes are on the crystal's structure and ground state.", "In our tests on oxides, the gap in r²SCAN with a U missed measured ones by 0.5 eV on average, and was about as often too wide as too narrow.", "r²SCAN+U can choose the wrong magnetic order, or give one to a crystal that really has none."], "structure": {"cell": {"a": 7.561, "c": 14.253}, "sites": [["Zn", "6c", 0, 0, 0.1269], ["Mn", "18f", 0.0496, 0.2445, 0.6654], ["O", "6c", 0, 0, 0.2641], ["O", "18f", 0.0445, 0.2378, 0.4002], ["O", "18f", 0.0532, 0.2585, 0.9276]], "relaxed_in": "r²SCAN+U (U = 1.7 eV on Mn)", "starting_structure": "a calculated one from the Materials Project"}, "values": {"has_imaginary_modes": false, "highest_frequency_cm-1": 729, "optical_frequencies_at_gamma_cm-1": [133, 133, 155, 173, 173, 173, 173, 176, 199, 199, 239, 262, 262, 268, 274, 311, 341, 341, 351, 351, 379, 379, 400, 400, 400, 413, 414, 454, 454, 457, 473, 473, 479, 485, 485, 501, 501, 508, 508, 512, 519, 527, 527, 529, 549, 549, 570, 576, 576, 606, 607, 607, 612, 619, 638, 638, 655, 662, 662, 663, 663, 687, 708], "highest_longitudinal_frequency_at_gamma_cm-1": 713, "frequencies_at_zone_boundary_cm-1": {"q = (0, 0, 3/2)": [40, 40, 118, 142, 142, 169, 171, 171, 171, 171, 184, 202, 202, 257, 260, 260, 261, 274, 304, 341, 341, 343, 343, 388, 388, 391, 400, 400, 406, 410, 452, 452, 457, 473, 473, 474, 487, 487, 497, 497, 510, 510, 513, 523, 524, 524, 525, 537, 537, 557, 571, 571, 595, 620, 625, 625, 635, 635, 645, 665, 665, 668, 672, 672, 722, 729], "q = (0, 1/2, 1)": [79, 111, 118, 119, 144, 145, 154, 156, 167, 187, 208, 218, 224, 229, 232, 236, 249, 268, 321, 335, 335, 342, 349, 370, 379, 383, 387, 408, 430, 437, 445, 457, 463, 470, 476, 483, 486, 497, 499, 504, 508, 510, 521, 523, 525, 527, 534, 551, 558, 561, 588, 593, 604, 604, 614, 617, 631, 636, 647, 657, 664, 668, 686, 687, 716, 718], "q = (1/2, 0, 1/2)": [81, 82, 115, 116, 134, 147, 153, 159, 168, 187, 206, 224, 224, 230, 230, 237, 240, 268, 316, 339, 344, 346, 349, 368, 379, 387, 387, 410, 431, 439, 446, 456, 465, 468, 479, 482, 486, 497, 501, 501, 506, 514, 520, 520, 527, 528, 538, 551, 563, 568, 593, 595, 599, 608, 612, 622, 630, 632, 643, 657, 657, 668, 689, 692, 706, 712]}, "dispersion_cm-1": {"(ζ, 0, 0)": {"ζ = 0": [0, 0, 0, 133, 133, 155, 173, 173, 173, 174, 176, 199, 199, 239, 262, 262, 268, 274, 311, 341, 342, 351, 351, 379, 383, 400, 400, 400, 413, 414, 454, 457, 472, 473, 473, 479, 485, 499, 501, 501, 508, 512, 519, 527, 527, 529, 541, 549, 570, 576, 576, 606, 606, 607, 612, 619, 638, 638, 641, 655, 662, 663, 663, 687, 690, 708], "ζ = 3/4*": [75, 88, 108, 128, 134, 144, 157, 162, 173, 179, 194, 210, 217, 229, 246, 250, 263, 301, 306, 325, 339, 343, 346, 376, 381, 388, 389, 410, 416, 430, 447, 457, 461, 476, 478, 480, 484, 494, 497, 501, 503, 516, 523, 523, 526, 528, 536, 544, 555, 568, 573, 579, 595, 612, 616, 620, 634, 639, 644, 650, 661, 670, 673, 689, 716, 720], "ζ = 3/2": [79, 111, 118, 119, 144, 145, 154, 156, 167, 187, 208, 218, 224, 229, 232, 236, 249, 268, 321, 335, 335, 342, 349, 370, 379, 383, 387, 408, 430, 437, 445, 457, 463, 470, 476, 483, 486, 497, 499, 504, 508, 510, 521, 523, 525, 527, 534, 551, 558, 561, 588, 593, 604, 604, 614, 617, 631, 636, 647, 657, 664, 668, 686, 687, 716, 718]}, "(ζ, ζ, 0)": {"ζ = 0": [0, 0, 0, 133, 133, 155, 173, 173, 173, 174, 176, 199, 199, 239, 262, 262, 268, 274, 311, 341, 342, 351, 351, 379, 383, 400, 400, 400, 413, 414, 454, 457, 472, 473, 473, 479, 485, 499, 501, 501, 508, 512, 519, 527, 527, 529, 541, 549, 570, 576, 576, 606, 606, 607, 612, 619, 638, 638, 641, 655, 662, 663, 663, 687, 690, 708], "ζ = 1/3*": [89, 93, 116, 123, 126, 148, 151, 166, 178, 180, 203, 207, 226, 229, 235, 253, 265, 267, 283, 329, 335, 342, 361, 361, 376, 381, 407, 425, 427, 435, 446, 462, 465, 469, 480, 482, 485, 496, 500, 501, 512, 514, 516, 519, 522, 525, 537, 548, 551, 579, 588, 598, 601, 604, 615, 623, 627, 637, 643, 656, 661, 664, 688, 696, 709, 716], "ζ = 1/2": [79, 111, 118, 119, 144, 145, 154, 156, 167, 187, 208, 218, 224, 229, 232, 236, 249, 268, 321, 335, 335, 342, 349, 370, 379, 383, 387, 408, 430, 437, 445, 457, 463, 470, 476, 483, 486, 497, 499, 504, 508, 510, 521, 523, 525, 527, 534, 551, 558, 561, 588, 593, 604, 604, 614, 617, 631, 636, 647, 657, 664, 668, 686, 687, 716, 718]}, "(0, 0, ζ)": {"ζ = 0": [0, 0, 0, 133, 133, 155, 173, 173, 173, 173, 199, 199, 200, 239, 262, 262, 269, 274, 312, 341, 341, 351, 351, 379, 379, 400, 400, 400, 413, 414, 454, 454, 458, 473, 473, 479, 485, 485, 501, 501, 508, 508, 512, 520, 527, 527, 529, 549, 549, 570, 576, 576, 607, 607, 612, 619, 621, 638, 638, 662, 662, 662, 663, 663, 708, 713], "ζ = 3/4*": [35, 35, 81, 136, 136, 157, 167, 167, 179, 179, 198, 201, 201, 245, 260, 260, 266, 274, 309, 341, 341, 346, 346, 384, 384, 394, 400, 400, 409, 414, 453, 453, 456, 472, 472, 476, 487, 487, 500, 500, 509, 509, 511, 523, 526, 526, 529, 542, 542, 562, 573, 573, 602, 613, 613, 618, 635, 640, 640, 663, 663, 665, 668, 668, 714, 723], "ζ = 3/2": [40, 40, 118, 142, 142, 169, 171, 171, 171, 171, 184, 202, 202, 257, 260, 260, 261, 274, 304, 341, 341, 343, 343, 388, 388, 391, 400, 400, 406, 410, 452, 452, 457, 473, 473, 474, 487, 487, 497, 497, 510, 510, 513, 523, 524, 524, 525, 537, 537, 557, 571, 571, 595, 620, 625, 625, 635, 635, 645, 665, 665, 668, 672, 672, 722, 729]}}, "density_of_states": {"bin_width_cm-1": 40, "percent_of_modes": [0, 1, 3, 6, 6, 6, 4, 2, 6, 6, 5, 8, 11, 9, 6, 8, 7, 5, 0]}, "mean_frequency_cm-1": 426, "mean_frequency_by_element_cm-1": {"Zn": 185, "Mn": 344, "O": 495}, "debye_temperature_of_the_mean_frequency_K": 817, "widest_gap_cm-1": 0, "zero_point_energy_meV_per_atom": 79.2, "vibrational_free_energy_meV_per_atom": {"50 K": 79, "100 K": 78, "200 K": 73, "298 K": 61, "600 K": -9, "1000 K": -155}, "vibrational_entropy_J_per_K_mol_atoms": {"50 K": 0.6, "100 K": 2.7, "200 K": 8.6, "298 K": 14.6, "600 K": 28.9, "1000 K": 40.9}, "isochoric_heat_capacity_J_per_K_mol_atoms": {"50 K": 1.5, "100 K": 5.0, "200 K": 12.5, "298 K": 17.4, "600 K": 22.6, "1000 K": 24.1}, "isochoric_specific_heat_at_298_K_J_per_g_K": 0.56, "mean_on_site_force_constant_N_per_m": {"Zn": 167, "Mn": 475, "O": 252}, "rms_displacement_along_one_axis_at_298_K_Å": {"Zn": 0.079, "Mn": 0.064, "O": 0.076}, "rms_displacement_along_one_axis_at_0_K_Å": {"Zn": 0.041, "Mn": 0.035, "O": 0.051}, "rms_displacement_by_axis_at_298_K_Å": {"Zn": {"c": 0.079, "perpendicular to c": 0.079}, "Mn": {"c": 0.08, "perpendicular to c": 0.054}, "O": {"c": 0.085, "perpendicular to c": 0.07}}}, "ground_state": {"method": "r²SCAN+U", "program": "dft", "energy_above_hull_meV_per_atom": 20, "magnetic_order": "ferromagnetic"}, "notes_on_the_results": {"notes": ["The zone's boundary is listed only where a wave doubles the cell. The softest mode there has 48% of its kinetic energy on Mn, 31% on O and 21% on Zn, and moves the atoms mostly perpendicular to c.", "The spectrum has no gap wider than 6 cm⁻¹.", "The forces are those of its calculated ferromagnetic order at 0 K."]}, "run_times": {"this_property": ["r²SCAN+U single point, 100 runs (spin-polarised): from 15 s (22 atoms, 128 k-points) to 2.3 min (44 atoms, 64 k-points) on 16 vCPUs (AMD EPYC), summing to 2.4 h.", "PBEsol+U single point (22 atoms, 50 k-points, spin-polarised): 13 s on 4 vCPUs (AMD EPYC).", "PBEsol+U single point (22 atoms, 162 k-points, spin-polarised): 21 s on 16 vCPUs (Intel Xeon).", "PBEsol+U relaxation (22 atoms, 50 k-points, spin-polarised, 6 steps): 13 s on 16 vCPUs (AMD EPYC).", "PBEsol+U single point with band energies, 3 runs (22 atoms, 162 k-points, spin-polarised): from 13 s (bands at 38 k-points) to 28 s (bands at 83 k-points) on 16 vCPUs (AMD EPYC), summing to 57 s.", "PBEsol+U DFPT permittivity and Born charges with their ground state (22 atoms, 81 k-points, 200-point k-mesh for the field's response in a reduced basis, spin-polarised): 7.4 min on 16 vCPUs (AMD EPYC).", "phonopy, phonon spectrum and thermal properties from given force constants (22 atoms): 11 s on 4 vCPUs (Intel Xeon).", "phonopy, phonon density of states from given force constants (22 atoms): 4 s on 4 vCPUs (Intel Xeon).", "phonopy, phonon dispersion from given force constants (22 atoms): 2 s on 4 vCPUs (Intel Xeon).", "Together these used 40 vCPU-hours."]}}